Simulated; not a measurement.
{"series": "A molecule breaks one of a surface atom's bonds (the etchant: HF; the proton's relay: HF; the surface: amorphous SiO₂ with 1.4 free OH per nm²; the site: 1; the atom's end groups at first: F; the kind of bond: one to the solid; the earlier steps' gas: HF)", "what_changes": "the number of earlier steps on that atom", "about": "These values are gathered from the members' own records, and the series may have further members that aren't given here. A pair of members is compared in the methods that have both. The methods disagree on it if two put it in opposite orders, each by more than any stated margin, and it's otherwise too close to tell if one is within that margin. Signs are counted likewise. A percentage is null where the mean size is within the margin. Agreement between methods doesn't show that they're right.", "quantities": [{"quantity": "the barrier from the lowest earlier minimum on the surface to the saddle, in eV", "methods_and_checks": ["Plane-wave PAW DFT on slabs in VASP 6.6.1, with no zero-point terms. A learned potential proposed the structures, r²SCAN+rVV10 converged them, and any other method is a single point on those. Where 17 saddles from the same search were set against experiments, mostly for small molecules on silicon and metals, r²SCAN+rVV10's energy from the gas was off by 0.38 eV on average (70% of their mean size), and too low in 16. Against seven measured activation energies of eliminations from silanes, halodisilanes and germanes in the gas, r²SCAN+rVV10 with zero-point terms was off by 0.18 eV on average (8%), and missed our mark on the changes between like reactions (0.28 eV off, or about 100% of their mean size). On those molecules ωB97M-V (7%) and CCSD(T) (5%) met our marks. The highest step of one atom's removal didn't predict the measured activation energies of eight whole etches of Si and SiO₂, and missed our mark. Three of those, all by halogens or their atoms, had a stage for which no path to a stable product was found, and the other five were off by 0.8 eV on average (about 80%). These checks, and any counts of repeated searches, are from calculations in our DFT code, another code. The quickest 26 of 28 steps that were searched afresh in both codes had the same sort of outcome, though in one a search found only a part of the path. Their r²SCAN+rVV10 barriers and other energies differed by a mean 0.018 eV (under 2%), and by at most 0.05 eV but for two reaction energies (0.13 and 0.28 eV), whose searches probably found different products. The other 2 weren't compared. RPBE has no dispersion term, so can put a state that dispersion binds, as it does a large adsorbed molecule, far too high. The methods' agreement is therefore also counted without it. A value “on a cluster” is a hybrid's on the slab, corrected to the named method on a cluster that is cut from it, and so isn't independent of that hybrid's."], "agreement": {"margin": 0.03, "all methods but RPBE and ωB97M-V on a cluster and CCSD(T) on a cluster": {"on_each_pair's_order": {"agree": 2, "disagree": 0, "too_close_to_tell": 1}}, "all methods": {"on_each_pair's_order": {"agree": 1, "disagree": 0, "too_close_to_tell": 2}}, "HSE06-D3(BJ) against r²SCAN+rVV10": {"on_each_pair's_order": {"agree": 2, "disagree": 0, "too_close_to_tell": 1}, "mean_difference": 0.16, "mean_absolute_difference_as_percent_of_the_mean_size": 15.6}, "rev-vdW-DF2 against r²SCAN+rVV10": {"on_each_pair's_order": {"agree": 2, "disagree": 0, "too_close_to_tell": 1}, "mean_difference": -0.01, "mean_absolute_difference_as_percent_of_the_mean_size": 2.3}, "RPBE against r²SCAN+rVV10": {"on_each_pair's_order": {"agree": 1, "disagree": 0, "too_close_to_tell": 2}, "mean_difference": 0.307, "mean_absolute_difference_as_percent_of_the_mean_size": 29.9}, "ωB97M-V on a cluster against r²SCAN+rVV10": {"on_each_pair's_order": {"agree": 2, "disagree": 0, "too_close_to_tell": 1}, "mean_difference": 0.19, "mean_absolute_difference_as_percent_of_the_mean_size": 18.5}}}, {"quantity": "the largest rise on the whole way from the reactants to the products, any desorption included, in eV", "methods_and_checks": ["Plane-wave PAW DFT on slabs in VASP 6.6.1, with no zero-point terms. A learned potential proposed the structures, r²SCAN+rVV10 converged them, and any other method is a single point on those. Where 17 saddles from the same search were set against experiments, mostly for small molecules on silicon and metals, r²SCAN+rVV10's energy from the gas was off by 0.38 eV on average (70% of their mean size), and too low in 16. Against seven measured activation energies of eliminations from silanes, halodisilanes and germanes in the gas, r²SCAN+rVV10 with zero-point terms was off by 0.18 eV on average (8%), and missed our mark on the changes between like reactions (0.28 eV off, or about 100% of their mean size). On those molecules ωB97M-V (7%) and CCSD(T) (5%) met our marks. The highest step of one atom's removal didn't predict the measured activation energies of eight whole etches of Si and SiO₂, and missed our mark. Three of those, all by halogens or their atoms, had a stage for which no path to a stable product was found, and the other five were off by 0.8 eV on average (about 80%). These checks, and any counts of repeated searches, are from calculations in our DFT code, another code. The quickest 26 of 28 steps that were searched afresh in both codes had the same sort of outcome, though in one a search found only a part of the path. Their r²SCAN+rVV10 barriers and other energies differed by a mean 0.018 eV (under 2%), and by at most 0.05 eV but for two reaction energies (0.13 and 0.28 eV), whose searches probably found different products. The other 2 weren't compared. RPBE has no dispersion term, so can put a state that dispersion binds, as it does a large adsorbed molecule, far too high. The methods' agreement is therefore also counted without it. A value “on a cluster” is a hybrid's on the slab, corrected to the named method on a cluster that is cut from it, and so isn't independent of that hybrid's."], "agreement": {"margin": 0.03, "all methods but RPBE and ωB97M-V on a cluster and CCSD(T) on a cluster": {"on_each_pair's_order": {"agree": 2, "disagree": 1}}, "all methods": {"on_each_pair's_order": {"agree": 2, "disagree": 1}}, "HSE06-D3(BJ) against r²SCAN+rVV10": {"on_each_pair's_order": {"agree": 2, "disagree": 1}, "mean_difference": 0.08, "mean_absolute_difference_as_percent_of_the_mean_size": 10.6}, "rev-vdW-DF2 against r²SCAN+rVV10": {"on_each_pair's_order": {"agree": 2, "disagree": 0, "too_close_to_tell": 1}, "mean_difference": -0.0633, "mean_absolute_difference_as_percent_of_the_mean_size": 5.6}, "RPBE against r²SCAN+rVV10": {"on_each_pair's_order": {"agree": 2, "disagree": 0, "too_close_to_tell": 1}, "mean_difference": 0.197, "mean_absolute_difference_as_percent_of_the_mean_size": 17.3}, "ωB97M-V on a cluster against r²SCAN+rVV10": {"on_each_pair's_order": {"agree": 2, "disagree": 1}, "mean_difference": 0.0933, "mean_absolute_difference_as_percent_of_the_mean_size": 13.5}}}, {"quantity": "the saddle's energy from the gas, in eV", "methods_and_checks": ["Plane-wave PAW DFT on slabs in VASP 6.6.1, with no zero-point terms. A learned potential proposed the structures, r²SCAN+rVV10 converged them, and any other method is a single point on those. Where 17 saddles from the same search were set against experiments, mostly for small molecules on silicon and metals, r²SCAN+rVV10's energy from the gas was off by 0.38 eV on average (70% of their mean size), and too low in 16. Against seven measured activation energies of eliminations from silanes, halodisilanes and germanes in the gas, r²SCAN+rVV10 with zero-point terms was off by 0.18 eV on average (8%), and missed our mark on the changes between like reactions (0.28 eV off, or about 100% of their mean size). On those molecules ωB97M-V (7%) and CCSD(T) (5%) met our marks. The highest step of one atom's removal didn't predict the measured activation energies of eight whole etches of Si and SiO₂, and missed our mark. Three of those, all by halogens or their atoms, had a stage for which no path to a stable product was found, and the other five were off by 0.8 eV on average (about 80%). These checks, and any counts of repeated searches, are from calculations in our DFT code, another code. The quickest 26 of 28 steps that were searched afresh in both codes had the same sort of outcome, though in one a search found only a part of the path. Their r²SCAN+rVV10 barriers and other energies differed by a mean 0.018 eV (under 2%), and by at most 0.05 eV but for two reaction energies (0.13 and 0.28 eV), whose searches probably found different products. The other 2 weren't compared. RPBE has no dispersion term, so can put a state that dispersion binds, as it does a large adsorbed molecule, far too high. The methods' agreement is therefore also counted without it. A value “on a cluster” is a hybrid's on the slab, corrected to the named method on a cluster that is cut from it, and so isn't independent of that hybrid's."], "agreement": {"margin": 0.03, "all methods but RPBE and ωB97M-V on a cluster and CCSD(T) on a cluster": {"on_each_pair's_order": {"agree": 3, "disagree": 0}}, "all methods": {"on_each_pair's_order": {"agree": 3, "disagree": 0}}, "HSE06-D3(BJ) against r²SCAN+rVV10": {"on_each_pair's_order": {"agree": 3, "disagree": 0}, "mean_difference": 0.313, "mean_absolute_difference_as_percent_of_the_mean_size": 116.0}, "rev-vdW-DF2 against r²SCAN+rVV10": {"on_each_pair's_order": {"agree": 3, "disagree": 0}, "mean_difference": 0.13, "mean_absolute_difference_as_percent_of_the_mean_size": 48.1}, "RPBE against r²SCAN+rVV10": {"on_each_pair's_order": {"agree": 3, "disagree": 0}, "mean_difference": 1.01, "mean_absolute_difference_as_percent_of_the_mean_size": 374.1}, "ωB97M-V on a cluster against r²SCAN+rVV10": {"on_each_pair's_order": {"agree": 3, "disagree": 0}, "mean_difference": 0.33, "mean_absolute_difference_as_percent_of_the_mean_size": 122.2}}}, {"quantity": "the adsorption energy, in eV", "methods_and_checks": ["Plane-wave PAW DFT on slabs in VASP 6.6.1, with no zero-point terms. A learned potential proposed the structures, r²SCAN+rVV10 converged them, and any other method is a single point on those. Where 17 saddles from the same search were set against experiments, mostly for small molecules on silicon and metals, r²SCAN+rVV10's energy from the gas was off by 0.38 eV on average (70% of their mean size), and too low in 16. Against seven measured activation energies of eliminations from silanes, halodisilanes and germanes in the gas, r²SCAN+rVV10 with zero-point terms was off by 0.18 eV on average (8%), and missed our mark on the changes between like reactions (0.28 eV off, or about 100% of their mean size). On those molecules ωB97M-V (7%) and CCSD(T) (5%) met our marks. The highest step of one atom's removal didn't predict the measured activation energies of eight whole etches of Si and SiO₂, and missed our mark. Three of those, all by halogens or their atoms, had a stage for which no path to a stable product was found, and the other five were off by 0.8 eV on average (about 80%). These checks, and any counts of repeated searches, are from calculations in our DFT code, another code. The quickest 26 of 28 steps that were searched afresh in both codes had the same sort of outcome, though in one a search found only a part of the path. Their r²SCAN+rVV10 barriers and other energies differed by a mean 0.018 eV (under 2%), and by at most 0.05 eV but for two reaction energies (0.13 and 0.28 eV), whose searches probably found different products. The other 2 weren't compared. RPBE has no dispersion term, so can put a state that dispersion binds, as it does a large adsorbed molecule, far too high. The methods' agreement is therefore also counted without it. A value “on a cluster” is a hybrid's on the slab, corrected to the named method on a cluster that is cut from it, and so isn't independent of that hybrid's."], "agreement": {"margin": 0.03, "all methods but RPBE and ωB97M-V on a cluster and CCSD(T) on a cluster": {"on_each_pair's_order": {"agree": 2, "disagree": 0, "too_close_to_tell": 1}}, "all methods": {"on_each_pair's_order": {"agree": 2, "disagree": 1}}, "HSE06-D3(BJ) against r²SCAN+rVV10": {"on_each_pair's_order": {"agree": 2, "disagree": 0, "too_close_to_tell": 1}, "mean_difference": 0.153, "mean_absolute_difference_as_percent_of_the_mean_size": 12.7}, "rev-vdW-DF2 against r²SCAN+rVV10": {"on_each_pair's_order": {"agree": 3, "disagree": 0}, "mean_difference": 0.137, "mean_absolute_difference_as_percent_of_the_mean_size": 11.3}, "RPBE against r²SCAN+rVV10": {"on_each_pair's_order": {"agree": 2, "disagree": 1}, "mean_difference": 0.697, "mean_absolute_difference_as_percent_of_the_mean_size": 57.6}, "ωB97M-V on a cluster against r²SCAN+rVV10": {"on_each_pair's_order": {"agree": 3, "disagree": 0}, "mean_difference": 0.14, "mean_absolute_difference_as_percent_of_the_mean_size": 11.6}}}, {"quantity": "the reaction energy, in eV"}]}